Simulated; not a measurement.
{"formula": "Y3In2Al2", "space_group": "C2/m", "property": "orbital make-up of the electronic states", "method": {"name": "r²SCAN, with Löwdin's projections of the states", "program": "our DFT code", "known_error": "In our tests on 61 crystals, our DFT code and VASP agreed within 0.05 eV on a centre and 1 point on a share nine times in ten, but another choice of orbitals often changes a share by 10 to 60% of itself, and typically moves a centre by 0.1 eV, or by 0.3 for an early metal's d and 0.7 for a metal's p."}, "notes": ["Our DFT code projects the states on free atoms' orbitals, made orthogonal by Löwdin's method, and our own script averages over energy, so counts and shares are approximate.", "A shell's centre is the mean energy of the middle 80% of its filled states, over all its element's atoms, and its marks are the means around their 10% and 90% points. Its count includes its share of the bonds, so a formally empty shell has one too.", "Energies are from the Fermi level, and states are counted down to −17 eV. A shell may have gaps between its marks, so its centre is a mean and needn't be a level. Weight in a distant band can pull a mark far out, and the centre too.", "Densities of states are of both spins, and are converged to about 5%, except beside narrow peaks and in dips. Those at the Fermi level are averaged over about 0.1 eV, so beside a steep edge they take in its tail.", "The rest of the states lies in shells that aren't named, such as most elements' outer s, or in no orbital, as between the atoms. Most metals' empty p shells aren't projected on, so their neighbours' counts and shares take in part of that weight.", "The d shell of Y is wide enough to take in part of the neighbours' states, so its weight in the filled states and at the Fermi level can be too high.", "These states are calculated without spin–orbit coupling, which would split In 5p."], "caution": "The crystal's structure or ground state is in some doubt; see the notes after the results.", "values": {"filled_shells": {"Y 4d": {"electrons_per_atom": 2.1, "centre_eV": -1.68, "lower_mark_eV": -5.4, "upper_mark_eV": -0.2}, "In 5s": {"electrons_per_atom": 1.1, "centre_eV": -5.74, "lower_mark_eV": -7.6, "upper_mark_eV": -2.6}, "In 5p": {"electrons_per_atom": 2.3, "centre_eV": -2.02, "lower_mark_eV": -5.2, "upper_mark_eV": -0.6}, "Al 3p": {"electrons_per_atom": 2.2, "centre_eV": -2.68, "lower_mark_eV": -6.2, "upper_mark_eV": -0.6}}, "states_at_the_fermi_level_per_eV_per_atom": 0.68, "mean_states_per_eV_per_atom_in_ranges_from_the_fermi_level": {"−1.5 to 0 eV": 0.68, "−0.3 to 0 eV": 0.63, "0 to 0.3 eV": 0.66, "0 to 1.5 eV": 0.54}, "shares_at_the_fermi_level_percent": {"Y 4d": 64, "In 5p": 14, "Al 3p": 14, "In 5s": 1, "the rest": 8}, "states_at_the_fermi_level_per_eV_per_atom_of_its_element": {"Y 4d": 1.01, "In 5s": 0.024, "In 5p": 0.33, "Al 3p": 0.32}}, "structure": {"cell": {"a": 10.956, "b": 4.611, "c": 7.199, "beta": 105.34}, "sites": [["Y", "2a", 0, 0, 0], ["Y", "4i", 0.1636, 0, 0.6198], ["In", "4i", 0.4556, 0, 0.6868], ["Al", "4i", 0.3074, 0, 0.0561]], "relaxed_in": "r²SCAN", "starting_structure": "a calculated one from the Alexandria database"}, "ground_state": {"method": "r²SCAN", "program": "our DFT code", "energy_above_hull_meV_per_atom": 76, "magnetic_order": "none", "kind_of_order_is_decided_in_this_method": false}, "notes_on_the_results": {"notes": ["Within 1.5 eV of the Fermi level the density of states, per eV and atom and averaged over about 0.1 eV, is highest (0.86) at −1.20 eV. It stays above half of that from −2.43 to +1.08 eV, which reaches beyond those 1.5 eV. Within 1.5 eV of the Fermi level it is lowest (0.41) at +1.20 eV.", "The remaining notes are on the crystal's structure and ground state.", "The magnetic order is undecided, since the lowest states are too close to rank with confidence."]}, "run_times": {"this_property": ["Our DFT code, r²SCAN single point with density of states (7 atoms, 405 k-points, 2,560-point k-mesh for the density of states): 27 s on 16 vCPUs (AMD EPYC)."]}}